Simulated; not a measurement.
{"formula": "Mn2Co3Ge", "space_group": "Cmmm", "property": "plasma frequency and Fermi velocity", "method": {"name": "r²SCAN", "program": "The DFT code and BoltzTraP2 26.3.1", "known_error": "In our tests on 28 metals, its plasma frequencies missed the measured ones by 13% in the median and were mostly too high, most of all in the magnets Fe and FeSn, at 1.7 and 2.6 times the measured."}, "notes": ["BoltzTraP2 interpolated the bands from 1672 irreducible k-points. The sums over the Fermi surface are at 300 K, without spin–orbit coupling. The plasma frequency is Drude's, unscreened. All electrons are taken to have one mean free path λ, which isn't calculated. Correlations that make electrons heavier are left out.", "These are the figures of the magnetic order that is given, and can change much with that order.", "The remaining notes are on the crystal's structure and ground state.", "r²SCAN puts the magnetic metals Cr, Fe and Co too low in energy beside many of their compounds, so one that has been made can seem unstable, most of all where that element is among its competing phases.", "r²SCAN can give a metal moments that are too large, or that the real one lacks, and can choose the wrong order.", "r²SCAN's large moments on Mn made several metals' volumes over 5% too large in our tests."], "caution": "The crystal's structure or ground state is in some doubt; see the notes after the results.", "structure": {"cell": {"a": 4.029, "b": 12.189, "c": 5.682}, "sites": [["Mn", "2a", 0, 0, 0], ["Mn", "2d", 0, 0, 0.5], ["Mn", "4i", 0, 0.3332, 0], ["Co", "4l", 0, 0.5, 0.2471], ["Co", "8n", 0, 0.1688, 0.2559], ["Ge", "4j", 0, 0.3414, 0.5]], "relaxed_in": "r²SCAN", "starting_structure": "a calculated one from the Alexandria database"}, "values": {"plasma_frequency_eV": 3.13, "rms_fermi_velocity_1e5_m_per_s": 2.92, "resistivity_times_mean_free_path_1e-16_ohm_m2": 16.5, "lowest_plasma_frequency_eV": 2.75, "highest_plasma_frequency_eV": 3.59, "resistivity_times_mean_free_path_along_best_axis_1e-16_ohm_m2": 13.1, "resistivity_times_mean_free_path_along_worst_axis_1e-16_ohm_m2": 19.7, "spin_polarisation_of_current_percent": 65}, "ground_state": {"method": "r²SCAN", "program": "dft", "energy_above_hull_meV_per_atom": 59, "magnetic_order": "ferromagnetic"}, "notes_on_the_results": {"notes": ["The plasma frequency is 3.59 eV along a, 3.00 along c and 2.75 along b, with a root mean square of 3.13.", "The resistivity times λ is 13.1 × 10⁻¹⁶ Ω m² along a, 18.2 along c and 19.7 along b, with a harmonic mean of 16.5.", "The mean plasma frequency is 2.85 eV for the majority spin and 1.31 eV for the minority spin, which add in squares. In these sums the two spins have 0.33 and 0.18 states per eV and atom, with root-mean-square velocities of 3.31 and 2.03 × 10⁵ m/s. With one relaxation time, the current's spin polarisation is 65%, in favour of the majority spin.", "The remaining notes are on the crystal's structure and ground state.", "Another structure of this formula, one built by analogy with a form of Fe₂Co₃Ge, in space group P-3m1, lies 40 meV per atom below the crystal."]}, "run_times": {"this_property": ["r²SCAN single point with band energies, 12 runs (12 atoms, 576 k-points, spin-polarised): from 21 s (bands at 331 k-points) to 42 s (bands at 320 k-points) on 16 vCPUs (AMD EPYC), summing to 6.3 min.", "BoltzTraP2, band interpolation and Boltzmann transport, 4 runs (12 atoms, 14 bands): from 7 s (102 irreducible k-points) to 20 s (1,672 irreducible k-points) on 4 vCPUs (Intel Xeon), summing to 44 s.", "Together these used 1.7 vCPU-hours."]}}